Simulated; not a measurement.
{"formula": "ZrPd9Cu2", "space_group": "P4/mmm", "property": "Bader charges", "method": {"name": "r²SCAN, with Bader's analysis of the density", "program": "our DFT code", "known_error": "In our tests on over 100 crystals, our DFT code's and VASP's mean charges of an element differed by 0.01 e in the median, and by about 0.3 e at most, in perchlorates, where our DFT code's match a calculation with all the electrons."}, "notes": ["Sites are numbered by element in the order of the structure's list, and are given only where an element's atoms differ by 0.05 e or more.", "A Bader charge is not an oxidation state: in a salt it's usually smaller, and in an alloy it also counts how the atoms share the space.", "Our own script averages the atoms' charges, and gives any maximum of the density on a bond between two like atoms of a non-metal or metalloid to those atoms.", "Electrons between the atoms, as in an electride, count as an atom's unless the density has a maximum there."], "structure": {"cell": {"a": 3.932, "c": 11.508}, "sites": [["Zr", "1a", 0, 0, 0], ["Pd", "1c", 0.5, 0.5, 0], ["Pd", "2e", 0, 0.5, 0.5], ["Pd", "2h", 0.5, 0.5, 0.3368], ["Pd", "4i", 0, 0.5, 0.1735], ["Cu", "2g", 0, 0, 0.3413]], "relaxed_in": "r²SCAN", "starting_structure": "a calculated one from the Alexandria database"}, "values": {"mean_charges_e": {"Zr": 1.84, "Pd": -0.27, "Cu": 0.3}, "charges_of_unlike_sites_e": {"Pd1": -0.54, "Pd2": -0.12, "Pd3": -0.13, "Pd4": -0.35}, "mean_basin_volumes_Å3": {"Zr": 12.1, "Pd": 15.9, "Cu": 11.5}}, "ground_state": {"method": "r²SCAN", "program": "our DFT code", "energy_above_hull_meV_per_atom": 39, "magnetic_order": "none"}, "run_times": {"this_property": ["Our DFT code, r²SCAN single point with Bader charges (12 atoms, 486 k-points): 58 s on 4 vCPUs (Intel Xeon)."]}}